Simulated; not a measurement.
{"formula": "C12H16O2", "space_group": "P2_1/c", "property": "band gap", "method": {"name": "HSE06, without phonons or spin–orbit coupling, but for the values that name the coupling", "program": "dft", "known_error": "In our tests on crystals of molecules or rare-gas atoms, HSE06's gap was 2 to 4.6 eV narrower than our G₀W₀'s and 3.8 narrower than one measured band gap, though 0.3 above one edge of absorption."}, "notes": ["HSE06's band edges were sought on its k-mesh, at points where the ground state's bands lie at or near their edges, and where its own levels pointed to a narrower gap. So a place that symmetry doesn't fix is usually taken from those bands, and is only rough.", "Coordinates of k are in the reciprocal axes of the conventional cell."], "values": {"band_gap_eV": 5.03, "gap_type": "indirect, but nearly direct", "valence_top_at": "near k = (0.43, 0, −0.21)", "conduction_bottom_at": "Γ", "least_direct_gap_eV": 5.05, "least_direct_gap_at": "near k = (0.35, 0, −0.15)", "band_gap_with_spin_orbit_eV": 5.03}, "structure": {"cell": {"a": 6.97, "b": 6.235, "c": 11.767, "beta": 115.76}, "sites": [["C", "4e", 0.0038, 0.0715, 0.317], ["C", "4e", 0.0879, 0.0951, 0.4587], ["C", "4e", 0.1122, 0.6355, 0.0183], ["C", "4e", 0.2366, 0.5692, 0.2439], ["C", "4e", 0.2757, 0.2462, 0.5134], ["C", "4e", 0.302, 0.6699, 0.1475], ["H", "4e", 0.0962, 0.7643, 0.9518], ["H", "4e", 0.229, 0.0944, 0.972], ["H", "4e", 0.2845, 0.0994, 0.7635], ["H", "4e", 0.2987, 0.652, 0.3344], ["H", "4e", 0.3343, 0.2385, 0.1153], ["H", "4e", 0.3245, 0.6578, 0.6652], ["H", "4e", 0.4056, 0.1895, 0.4928], ["H", "4e", 0.4505, 0.6038, 0.1521], ["O", "4e", 0.1151, 0.0511, 0.2616]], "relaxed_in": "r²SCAN+rVV10", "starting_structure": "a measured one from the Crystallography Open Database"}, "ground_state": {"method": "r²SCAN+rVV10", "program": "dft", "energy_above_hull_meV_per_atom": 147, "band_gap_eV": 3.75, "magnetic_order": "none"}, "notes_on_the_results": {"notes": ["Spin–orbit coupling doesn't change the gap in r²SCAN on this structure, and so is taken not to change HSE06's.", "The remaining notes are on the crystal's structure and ground state.", "Its volume ends 6% smaller than in the measured structure from which it began. The calculation leaves out thermal and zero-point expansion."]}, "run_times": {"this_property": ["HSE06 single point with band energies (60 atoms, 12 k-points, bands at 8 k-points): 19 s on 16 vCPUs (Intel Xeon).", "r²SCAN single point, 2 runs (60 atoms): 9 s (24 k-points) and 15 s (90 k-points) on 16 vCPUs (Intel Xeon).", "r²SCAN single point with band energies, 3 runs (60 atoms, 24 k-points): from 9 s (bands at 10 k-points) to 28 s (bands at 76 k-points) on 16 vCPUs (Intel Xeon), summing to 52 s.", "r²SCAN+SOC single point with band energies (60 atoms, 24 k-points, with a search for the band edges over many further k-points): 21 s on 16 vCPUs (Intel Xeon).", "Together these used 31 vCPU-minutes.", "Of these, the runs added for a study of the band edges with spin–orbit coupling (methods run: r²SCAN, r²SCAN+SOC) used 26 vCPU-minutes.", "A calculation may also rest on runs that weren't added for it."]}}